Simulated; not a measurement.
{"formula": "LaTi2Ir2", "space_group": "I4/mmm", "property": "surface energy and work function", "of": {"face": "(1 0 1)", "termination": "half a plane of La, with Ti at 1.00 Å beneath it as cut"}, "method": {"name": "r²SCAN on a slab", "program": "dft", "known_error": "In our r²SCAN tests, work functions were 0.2 eV too low on average and up to 0.7 (37 faces of 16 crystals), and five elements' mean surface energies within 21% of measurement; compounds' are untested."}, "notes": ["The surface stress is rough: in our test on one face of a metal, it went from 0.8 to 1.9 N/m with the mesh and the thickness.", "The cut leaves half of one plane on each side, and a face that ends in a whole plane can have very different values.", "The cut breaks 16.0 La–Ir (3.33 Å), 16.0 La–Ti (3.46 Å), 8.0 Ti–Ir (2.55 Å) and 8.0 Ti–Ti (3.04 Å) bonds per nm², for the two new faces together.", "The slab is bare and stoichiometric. A learned potential (PET-OMat) chose its cut and starting positions, from which r²SCAN relaxed it. A reconstruction may have been missed, and no other thickness was tried.", "The values leave out spin–orbit coupling."], "structure": {"cell": {"a": 4.302, "c": 10.825}, "sites": [["La", "2a", 0, 0, 0], ["Ti", "4d", 0, 0.5, 0.25], ["Ir", "4e", 0, 0, 0.376]], "relaxed_in": "r²SCAN", "starting_structure": "a calculated one from the Open Quantum Materials Database", "slab": {"atoms": 40, "thickness_A": 16.0, "surface_cell": {"a": 4.3, "b": 11.65, "gamma": 90.0}}}, "values": {"surface_energy_J_per_m2": 1.78, "work_function_eV": 2.93, "tensile_surface_stress_averaged_over_directions_N_per_m": 1.8, "outer_atoms_move_out_from_slab_middle_A": {"La": -0.36}}, "ground_state": {"method": "r²SCAN", "program": "dft", "energy_above_hull_meV_per_atom": 0, "magnetic_order": "none"}, "notes_on_the_results": {"notes": ["Another cut of this face gives 1.8 J/m², as the mean of its two sides."]}, "run_times": {"this_property": ["The learned potential PET-OMat, first guess at the structure, which DFT may not use (5 atoms): 10 s on 4 vCPUs (Intel Xeon).", "The learned potential PET-OMat, screening and relaxations of candidate slabs, 3 runs (at most 112 atoms): from 26 s (1 face) to 2.6 min (13 faces) on 16 vCPUs, summing to 3.6 min.", "r²SCAN relaxation in a fixed cell (15 atoms, 81 k-points, cell with vacuum, 4 steps): 63 s on 4 vCPUs (Intel Xeon 6975P-C).", "r²SCAN relaxation in a fixed cell (30 atoms, 45 k-points, cell with vacuum, 5 steps): 5 s on one H100 GPU.", "r²SCAN relaxation in a fixed cell, 3 runs (cell with vacuum): from 51 s (30 atoms, 45 k-points, 5 steps) to 3.0 min (40 atoms, 36 k-points, 6 steps) on 16 vCPUs, summing to 5.7 min.", "r²SCAN single point, 6 runs: from 49 s (5 atoms, 2,028 k-points) to 4.0 min (30 atoms, 91 k-points, cell with vacuum) on 4 vCPUs, summing to 11 min.", "r²SCAN single point, 4 runs: from 24 s (10 atoms, 1,105 k-points) to 6.3 min (40 atoms, 65 k-points, cell with vacuum) on 16 vCPUs (Intel Xeon), summing to 10 min.", "Together these used 6.0 vCPU-hours and 5 s of an H100.", "These runs were for 5 cuts of its faces together."]}}